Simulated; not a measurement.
{"formula": "YO(OH)", "space_group": "P2_1/m", "property": "large polarons", "method": {"name": "r²SCAN, by Fröhlich's model and Feynman's solution of it, from the band masses, the Born charges and the vibrations at Γ", "program": "dft", "known_error": "In our tests on six simple semiconductors and halides, the electrons' coupling lay within 20% of the value that follows from measurements in five (listed by Devreese, arXiv:cond-mat/0004497) and was half of it in CuCl (whose measured phonon we took from memory), and holes, edges of d or f bands and compounds of Pb, Bi or Po weren't tested."}, "notes": ["Masses are in electron masses, at the polar phonons' energy from each band edge, and α is the Fröhlich coupling. The model leaves out short-range forces, which can trap a carrier whatever its α.", "Here k is in the reciprocal vectors of the cell that is given.", "The remaining notes are on the crystal's structure and ground state.", "The gap in r²SCAN is typically 20 to 30% too narrow, by our tests."], "caution": "Some of these results are doubtful; see the notes after them.", "values": {"electron_frohlich_coupling": 2.42, "electron_polaron_binding_meV": 161, "electron_polaron_mass_m_e": 0.83, "hole_frohlich_coupling": 4.68, "hole_polaron_binding_meV": 324, "hole_polaron_mass_m_e": null, "mean_longitudinal_polar_phonon_meV": 64}, "structure": {"cell": {"a": 4.302, "b": 3.639, "c": 5.965, "beta": 108.96}, "sites": [["Y", "2e", 0.1681, 0.25, 0.3111], ["O", "2e", 0.734, 0.25, 0.4493], ["O", "2e", 0.7497, 0.25, 0.9381], ["H", "2e", 0.5198, 0.25, 0.9219]], "relaxed_in": "r²SCAN", "starting_structure": "a calculated one from the Materials Project"}, "ground_state": {"method": "r²SCAN", "program": "dft", "energy_above_hull_meV_per_atom": 0, "magnetic_order": "none"}, "notes_on_the_results": {"notes": ["ε∞ is 3.48 and ε₀ is too large to be sure of, and 1/ε∞ − 1/ε₀, as a mean over directions, is 0.229. The longitudinal polar modes that screen most lie between 31 and 87 meV.", "Electrons, at Γ: the conductivity mass is 0.51, and α uses ⟨√m⟩² = 0.51. Summed over the polar modes, α is 2.42, and with a mean phonon of 64 meV the length √(ħ/2mω) is 10.7 Å. The polaron is bound by 161 meV, and its mass is 0.83.", "Holes, at the zone-boundary point k = (0, 0, 0.5): the conductivity mass is 1.6, and α uses ⟨√m⟩² = 1.9. Summed over the polar modes, α is 4.68, and with a mean phonon of 65 meV the length √(ħ/2mω) is 5.5 Å. The polaron is bound by 324 meV, and its mass is 9.1. With the band's anisotropy, the coupling is taken to add to the polaron's mass as α = 5.72 would in a round band. By direction and band, the masses run from about 0.90 to 9.8 or more, so one mass stands for them only roughly. The polaron's mass counts as no value, since at so strong a coupling it rises steeply with any error in α, and the carrier may trap itself.", "The remaining notes are on the crystal's structure and ground state.", "Learned potentials relaxed some other structures of this formula and put them higher, and DFT didn't calculate them, so one may still be lower."]}, "run_times": {"this_property": ["r²SCAN DFPT Γ-point phonons, permittivity and Born charges with their ground state (8 atoms, 96 k-points, further k-points of its own for the field's response): 10 s on 16 vCPUs (AMD EPYC).", "r²SCAN single point with band energies, 2 runs (8 atoms, 96 k-points, bands at 105 k-points): 9 s each on 4 vCPUs (AMD EPYC).", "Together these used 3.9 vCPU-minutes."]}}